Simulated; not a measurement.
{"formula": "GdAg2In", "space_group": "Fm-3m", "property": "surface energy and work function", "of": {"face": "(1 1 0)", "termination": "GdAg2In, with GdAg2In at 2.47 Å beneath it as cut"}, "method": {"name": "r²SCAN on a slab", "program": "dft", "known_error": "In our r²SCAN tests on four faces of Fe and Ni, work functions were 0.25 to 1.0 eV too low, and Fe's mean surface energy matched measurement; other magnets' are untested."}, "notes": ["The slab was started in the crystal's magnetic order, and no other was tried at the face.", "The surface stress is rough: in our test on one face of a metal, it went from 0.8 to 1.9 N/m with the mesh and the thickness.", "The moments are sizes, for each element's outermost atoms, however deep those lie. Each is within a sphere whose radius is about 0.4 of its atom's shortest bond, so a change in that bond at the face changes the value by that alone.", "The cut breaks 11.6 Ag–Ag (3.50 Å), 11.6 Ag–In (3.03 Å), 11.6 Gd–Ag (3.03 Å) and 11.6 Gd–In (3.50 Å) bonds per nm², for the two new faces together.", "The slab is bare and stoichiometric. A learned potential (PET-OMat, with Tb for Gd) chose its cut and starting positions, from which r²SCAN relaxed it. A reconstruction may have been missed, and no other thickness was tried.", "The remaining notes are on the crystal's structure and ground state.", "r²SCAN can choose the wrong magnetic order in a metal."], "structure": {"cell": {"a": 6.994}, "sites": [["Gd", "4a", 0, 0, 0], ["Ag", "8c", 0.25, 0.25, 0.25], ["In", "4b", 0.5, 0.5, 0.5]], "relaxed_in": "r²SCAN", "starting_structure": "a measured one from the Crystallography Open Database", "slab": {"atoms": 40, "thickness_A": 12.4, "surface_cell": {"a": 8.57, "b": 8.57, "gamma": 70.5}}}, "values": {"surface_energy_J_per_m2": 1.11, "work_function_eV": 3.75, "tensile_surface_stress_averaged_over_directions_N_per_m": 1.4, "outer_atoms_move_out_from_slab_middle_A": {"Gd": 0.01, "Ag": 0.09, "In": -0.09}, "moment_within_spheres_of_topmost_atoms_μB": {"Gd": 7.16}, "their_moment_within_spheres_in_the_crystal_μB": {"Gd": 7.13}}, "ground_state": {"method": "r²SCAN", "program": "dft", "energy_above_hull_meV_per_atom": 0, "magnetic_order": "antiferromagnetic"}, "run_times": {"this_property": ["The learned potential PET-OMat, first guess at the structure, which DFT may not use (8 atoms): 7 s on 4 vCPUs (AMD EPYC).", "The learned potential PET-OMat, screening and relaxations of candidate slabs, 3 runs (at most 96 atoms): from 20 s (1 face) to 2.2 min (8 faces) on 16 vCPUs, summing to 3.0 min.", "r²SCAN relaxation in a fixed cell, 6 runs (spin-polarised, cell with vacuum): from 40 s (16 atoms, 64 k-points, 5 steps) to 3.8 min (32 atoms, 40 k-points, 4 steps) on 16 vCPUs, summing to 12 min.", "r²SCAN single point, 10 runs (spin-polarised): from 20 s (8 atoms, 1,089 k-points) to 3.0 min (32 atoms, 77 k-points, cell with vacuum) on 16 vCPUs (AMD EPYC), summing to 15 min.", "Together these used 7.9 vCPU-hours.", "These runs were for 6 cuts of its faces together."]}}